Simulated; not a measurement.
{"formula": "Au12In3Sn", "space_group": "Pmm2", "property": "relaxed structure and formation energy", "method": {"name": "r²SCAN", "program": "dft", "known_error": "On alloys and other crystals with few anions or none in our tests, it missed measured formation enthalpies by 0.05 eV per atom and volumes by 1.5% on average. Its competing phases and elements may have used any of our builds. Put on one zero, their energies agreed within 0.13 meV per atom in nine of ten, but about one magnetic run in fifty ended in another state."}, "notes": ["A learned potential took the relaxation's first steps, and DFT finished it. No distortion of lower symmetry was looked for, except any that an order of spins or orbitals brings, so the crystal may be unstable against one.", "The values with spin–orbit coupling rest on a further run, with no atom moved. All the others leave it out.", "The hull is built from a list of measured and predicted phases of these elements, in the same method. Most of those were relaxed by a learned potential and then loosely by DFT, which in a few left the potential's cell as it was.", "In our tests the cohesive energies of 22 transition metals missed by 0.4 eV per atom on average, and a compound carries its elements' errors in proportion.", "The states at the Fermi level are averaged over about 0.1 eV.", "A label such as Au1 counts that element's sites, in the structure's order.", "The formation energy is relative to fcc Au, tetragonal In and grey Sn.", "Our list of phases has no other structure of this formula, so none was compared.", "r²SCAN puts grey tin, the reference for Sn, about 0.1 eV per atom too far below white tin, the metal (against the real difference in Mehl et al., arXiv:2010.07168). So a metal's formation energy can be about 0.1 eV too high for each Sn atom, as our fit to measured intermetallics also finds, with a wide scatter. That changes its energy above the hull only where elemental Sn is a competing phase."], "values": {"formation_energy_eV_per_atom": -0.108, "energy_above_hull_meV_per_atom": 17, "cohesive_energy_eV_per_atom": 3.33, "band_gap_eV": 0.0, "states_at_fermi_level_per_eV_per_atom": 0.29, "unenhanced_sommerfeld_coefficient_mJ_per_K2_per_mol_of_atoms": 0.68, "density_g_per_cm3": 15.81, "volume_Å3_per_atom": 18.56, "magnetic_order": "none", "formation_energy_with_spin_orbit_eV_per_atom": -0.104, "band_gap_with_spin_orbit_eV": 0.0, "states_at_fermi_level_with_spin_orbit_per_eV_per_atom": 0.3, "dimensions_of_bonding": 3, "is_polar": true, "nearest_neighbours_Å": {"Au–Au": 2.9, "Au–In": 2.91, "Au–Sn": 2.95}, "neighbours": {"Au1, Au3 and Au5": "4 In at 2.91 to 3.06 Å and 8 Au at 2.90 to 3.05 Å [anticuboctahedron]", "Au2, Au4 and Au7": "2 Sn at 2.95 to 3.06 Å, 8 Au at 2.91 to 3.18 Å and 2 In at 2.91 to 3.07 Å [anticuboctahedron]", "Au6": "3 In (2 at 2.91 and 1 at 3.02 Å), 8 Au at 2.94 to 3.01 Å and 1 Sn at 3.11 Å [anticuboctahedron]", "In1 and In2": "12 Au at 2.91 to 3.07 Å [anticuboctahedron]", "Sn": "12 Au at 2.95 to 3.11 Å [anticuboctahedron]"}, "lowest_mixture_of_other_formulas": [{"formula": "Au5In", "space_group": "R32", "share_of_atoms": 0.75, "formation_energy_eV_per_atom": -0.095, "structure_is_from": "Alexandria"}, {"formula": "Au2InSn", "space_group": "P2_1/m", "share_of_atoms": 0.25, "formation_energy_eV_per_atom": -0.214, "structure_is_from": "Alexandria"}], "energy_above_that_mixture_meV_per_atom": 17}, "structure": {"cell": {"a": 4.721, "b": 12.249, "c": 5.134}, "sites": [["Au", "1a", 0, 0, -0.0189], ["Au", "1b", 0, 0.5, 0], ["Au", "2g", 0, 0.1229, 0.4866], ["Au", "2g", 0, 0.3719, 0.4953], ["Au", "2h", 0.5, 0.1238, 0.1581], ["Au", "2h", 0.5, 0.2461, 0.6661], ["Au", "2h", 0.5, 0.3703, 0.1636], ["In", "1c", 0.5, 0, 0.6506], ["In", "2g", 0, 0.2494, 0.9971], ["Sn", "1d", 0.5, 0.5, 0.655]], "relaxed_in": "r²SCAN", "before_relaxation": {"source": "a calculated one from the Materials Project", "space_group": "Pmm2", "cell": {"a": 4.902, "b": 11.743, "c": 5.36}, "sites": [["Au", "1a", 0, 0, 0], ["Au", "1b", 0, 0.5, 0.0065], ["Au", "2g", 0, 0.1236, 0.4982], ["Au", "2g", 0, 0.3746, 0.4981], ["Au", "2h", 0.5, 0.1256, 0.1668], ["Au", "2h", 0.5, 0.2475, 0.6656], ["Au", "2h", 0.5, 0.3725, 0.1675], ["In", "1c", 0.5, 0, 0.6656], ["In", "2g", 0, 0.2493, 0.9996], ["Sn", "1d", 0.5, 0.5, 0.6674]]}}, "notes_on_the_results": {"notes": ["No lower state came from starting with parallel spins."]}, "run_times": {"relaxation_and_ground_state": ["r²SCAN single point, 2 runs (16 atoms): 32 s (32 k-points, spin-polarised) and 39 s (120 k-points, light settings) on 4 vCPUs (Intel Xeon).", "r²SCAN single point, 3 runs (16 atoms): from 28 s to 45 s (both of those: 120 k-points, spin-polarised, light settings) on 16 vCPUs (Intel Xeon), summing to 1.8 min.", "r²SCAN relaxation, 2 runs (16 atoms): 48 s (144 k-points, 5 steps) and 87 s (294 k-points, 6 steps) on 16 vCPUs (Intel Xeon).", "r²SCAN single point with band energies (16 atoms, 168 k-points, bands at 158 k-points): 25 s on 16 vCPUs (AMD EPYC).", "r²SCAN single point with density of states (16 atoms, 72 k-points, 576-point k-mesh for the density of states): 29 s on 16 vCPUs (Intel Xeon).", "r²SCAN+SOC single point with density of states (16 atoms, 72 k-points, 576-point k-mesh for the density of states): 61 s on 16 vCPUs (AMD EPYC).", "Together these used 1.7 vCPU-hours."]}}